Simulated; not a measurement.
{"formula": "LaY2Mg", "space_group": "Immm", "property": "Bader charges", "method": {"name": "r²SCAN, with Bader's analysis of the density", "program": "our DFT code", "known_error": "In our tests on over 100 crystals, our DFT code's and VASP's mean charges of an element differed by 0.01 e in the median, and by about 0.3 e at most, in perchlorates, where our DFT code's match a calculation with all the electrons."}, "notes": ["A Bader charge is not an oxidation state: in a salt it's usually smaller, and in an alloy it also counts how the atoms share the space.", "Our own script averages the atoms' charges, and gives any maximum of the density on a bond between two like atoms of a non-metal or metalloid to those atoms.", "Electrons between the atoms, as in an electride, count as an atom's unless the density has a maximum there."], "values": {"mean_charges_e": {"La": 0.42, "Y": 0.28, "Mg": -0.9}, "mean_basin_volumes_Å3": {"La": 34.4, "Y": 30.9, "Mg": 31.8}, "electrons_outside_the_atoms_per_formula_unit": 0.07}, "structure": {"cell": {"a": 3.886, "b": 5.733, "c": 11.551}, "sites": [["La", "2a", 0, 0, 0], ["Y", "4j", 0.5, 0, 0.2742], ["Mg", "2c", 0.5, 0.5, 0]], "relaxed_in": "r²SCAN", "starting_structure": "a calculated one from the Alexandria database"}, "ground_state": {"method": "r²SCAN", "program": "our DFT code", "energy_above_hull_meV_per_atom": 47, "magnetic_order": "none"}, "notes_on_the_results": {"notes": ["The density has maxima away from the nuclei, whose 0.07 electrons per formula unit belong to no atom."]}, "run_times": {"this_property": ["Our DFT code, r²SCAN single point with Bader charges (4 atoms, 1,536 k-points): 31 s on 4 vCPUs (AMD EPYC)."]}}